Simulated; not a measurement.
{"formula": "V12PdSi3", "space_group": "Pmmm", "property": "orbital make-up of the electronic states", "method": {"name": "r²SCAN, with Löwdin's projections of the states", "program": "our DFT code", "known_error": "In our tests on 61 crystals, our DFT code and VASP agreed within 0.05 eV on a centre and 1 point on a share nine times in ten, but another choice of orbitals often changes a share by 10 to 60% of itself, and typically moves a centre by 0.1 eV, or by 0.3 for an early metal's d and 0.7 for a metal's p."}, "notes": ["Our DFT code projects the states on free atoms' orbitals, made orthogonal by Löwdin's method, and our own script averages over energy, so counts and shares are approximate.", "A shell's centre is the mean energy of the middle 80% of its filled states, over all its element's atoms, and its marks are the means around their 10% and 90% points. Its count includes its share of the bonds, so a formally empty shell has one too.", "Energies are from the Fermi level, and states are counted down to −12 eV, or −17 for V 3d and Si 3p. A shell may have gaps between its marks, so its centre is a mean and needn't be a level. Weight in a distant band can pull a mark far out, and the centre too.", "Densities of states are of both spins, and are converged to about 5%, except beside narrow peaks and in dips. Those at the Fermi level are averaged over about 0.1 eV, so beside a steep edge they take in its tail.", "The rest of the states lies in shells that aren't named, such as most elements' outer s, or in no orbital, as between the atoms. Most metals' empty p shells aren't projected on, so their neighbours' counts and shares take in part of that weight."], "caution": "The crystal's structure or ground state is in some doubt; see the notes after the results.", "values": {"filled_shells": {"V 3d": {"electrons_per_atom": 4.0, "centre_eV": -1.64, "lower_mark_eV": -4.1, "upper_mark_eV": -0.3}, "Pd 4d": {"electrons_per_atom": 9.0, "centre_eV": -4.8, "lower_mark_eV": -5.3, "upper_mark_eV": -3.1}, "Si 3p": {"electrons_per_atom": 3.2, "centre_eV": -3.65, "lower_mark_eV": -5.4, "upper_mark_eV": -1.5}}, "states_at_the_fermi_level_per_eV_per_atom": 1.04, "mean_states_per_eV_per_atom_in_ranges_from_the_fermi_level": {"−1.5 to 0 eV": 1.12, "−0.3 to 0 eV": 1.13, "0 to 0.3 eV": 1.19, "0 to 1.5 eV": 0.75}, "shares_at_the_fermi_level_percent": {"V 3d": 85, "Si 3p": 3, "Pd 4d": 2, "the rest": 11}, "states_at_the_fermi_level_per_eV_per_atom_of_its_element": {"V 3d": 1.17, "Pd 4d": 0.3, "Si 3p": 0.16}}, "structure": {"cell": {"a": 4.702, "b": 4.707, "c": 9.398}, "sites": [["V", "2m", 0, 0.2467, 0], ["V", "2n", 0, 0.25, 0.5], ["V", "2s", 0.5, 0, 0.1213], ["V", "2s", 0.5, 0, 0.3695], ["V", "4x", 0.2461, 0.5, 0.2553], ["Pd", "1f", 0.5, 0.5, 0], ["Si", "1h", 0.5, 0.5, 0.5], ["Si", "2q", 0, 0, 0.2521]], "relaxed_in": "r²SCAN", "starting_structure": "a calculated one from the Alexandria database"}, "ground_state": {"method": "r²SCAN", "program": "our DFT code", "energy_above_hull_meV_per_atom": 9, "magnetic_order": "antiferromagnetic", "kind_of_order_is_decided_in_this_method": false}, "notes_on_the_results": {"notes": ["Within 1.5 eV of the Fermi level the density of states, per eV and atom and averaged over about 0.1 eV, is highest (1.28) at −0.45 eV. It stays above half of that from −2.38 to +0.42 eV, which reaches beyond those 1.5 eV. Within 1.5 eV of the Fermi level it is lowest (0.45) at +0.65 eV.", "The remaining notes are on the crystal's structure and ground state.", "The magnetic order is undecided, since the lowest states are too close to rank with confidence. DFT often gives a metal weak moments that the real one lacks, so this one's may not be real."]}, "run_times": {"this_property": ["Our DFT code, r²SCAN single point with density of states (16 atoms, 256 k-points, 1,372-point k-mesh for the density of states, spin-polarised): 5.3 min on 16 vCPUs (AMD EPYC)."]}}